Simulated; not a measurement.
{"formula": "CoIr4Ga3", "space_group": "I4/mmm", "property": "plasma frequency and Fermi velocity", "method": {"name": "r²SCAN", "program": "The DFT code and BoltzTraP2 26.3.1", "known_error": "In our tests on 28 metals, its plasma frequencies missed the measured ones by 13% in the median and were mostly too high, most of all in the magnets Fe and FeSn, at 1.7 and 2.6 times the measured."}, "notes": ["BoltzTraP2 interpolated the bands from 180 irreducible k-points. The sums over the Fermi surface are at 300 K, without spin–orbit coupling. The plasma frequency is Drude's, unscreened. All electrons are taken to have one mean free path λ, which isn't calculated. Correlations that make electrons heavier are left out.", "These are the figures of the magnetic order that is given, and can change much with that order.", "The remaining notes are on the crystal's structure and ground state.", "r²SCAN can give a metal moments that are too large, or that the real one lacks, and can choose the wrong order."], "structure": {"cell": {"a": 4.251, "c": 12.013}, "sites": [["Co", "2a", 0, 0, 0], ["Ir", "8g", 0, 0.5, 0.1256], ["Ga", "2b", 0, 0, 0.5], ["Ga", "4e", 0, 0, 0.2467]], "relaxed_in": "r²SCAN", "starting_structure": "a calculated one from the Alexandria database"}, "values": {"plasma_frequency_eV": 4.71, "rms_fermi_velocity_1e5_m_per_s": 8.18, "resistivity_times_mean_free_path_1e-16_ohm_m2": 19.0, "lowest_plasma_frequency_eV": 4.16, "highest_plasma_frequency_eV": 4.97, "resistivity_times_mean_free_path_along_best_axis_1e-16_ohm_m2": 17.4, "resistivity_times_mean_free_path_along_worst_axis_1e-16_ohm_m2": 23.3, "spin_polarisation_of_current_percent": 40}, "ground_state": {"method": "r²SCAN", "program": "dft", "energy_above_hull_meV_per_atom": 0, "magnetic_order": "ferromagnetic"}, "notes_on_the_results": {"notes": ["The plasma frequency is 4.97 eV in the ab plane and 4.16 along c, with a root mean square of 4.71.", "The resistivity times λ is 17.4 × 10⁻¹⁶ Ω m² in the ab plane and 23.3 along c, with a harmonic mean of 19.0.", "The mean plasma frequency is 3.94 eV for the majority spin and 2.59 eV for the minority spin, which add in squares. In these sums the two spins have 0.11 and 0.07 states per eV and atom, with root-mean-square velocities of 8.68 and 7.28 × 10⁵ m/s. With one relaxation time, the current's spin polarisation is 40%, in favour of the majority spin."]}, "run_times": {"this_property": ["r²SCAN single point with band energies, 3 runs (8 atoms, 784 k-points, spin-polarised): from 10 s (bands at 87 k-points) to 17 s (bands at 320 k-points) on 16 vCPUs (AMD EPYC), summing to 39 s.", "BoltzTraP2, band interpolation and Boltzmann transport, 2 runs (8 atoms, 11 bands): 20 s (87 irreducible k-points) and 21 s (180 irreducible k-points) on 4 vCPUs (Intel Xeon).", "Together these used 13 vCPU-minutes."]}}